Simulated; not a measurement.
{"formula": "Cs2Li2NpS4", "space_group": "C2/m", "property": "refractive index and optical absorption", "method": {"name": "r²SCAN+rVV10 by independent particles, moved to HSE06's gap, without excitons, local fields, phonons or spin–orbit coupling", "program": "dft", "known_error": "We have no test on magnets, and in our tests on 54 other crystals with direct gaps over 1.2 eV, it missed the refractive index measured below the gap by 3% on average."}, "notes": ["In a magnet one shift for all transitions is crude, and those within an ion's own shell, which colour many such crystals, are missing. With Np, spin–orbit coupling could lower the edge by anything from almost nothing to about 1.2 eV, and no value from this spectrum is corrected for that. If p, d or f levels of Np form a band edge, spin–orbit coupling mixes them, which can brighten a weak or forbidden transition, though not one that parity forbids, and can shrink the spread between polarisations. r²SCAN+rVV10 misplaces the f levels of Np, so the transitions from or to them are unreliable.", "Spin–orbit coupling, which is left out, splits a partly filled f shell, and may change the gap and this spectrum markedly.", "The onsets share the error of HSE06's gap. We have no test on such magnets, and in our tests on four magnetic dioxides of actinides HSE06 missed the measured gap by 0.3 eV on average.", "The remaining notes are on the crystal's structure and ground state.", "A partly filled 5f shell has several states in r²SCAN, and a calculation can end in one that is up to 0.1 eV per atom above the lowest, with another gap and another ranking of the magnetic orders.", "The ground state's moments on neptunium are the spins alone, without the orbital moments that spin–orbit coupling brings. The real moments on neptunium, and their order, may be quite different, or they may vanish.", "r²SCAN puts the filled 5f levels of neptunium too high and the empty ones too low, so the real gap may be much wider than r²SCAN's.", "With spin–orbit coupling a gap in r²SCAN+rVV10 is usually too narrow, so it needn't be nearer the real one than the gap without.", "r²SCAN+rVV10 can choose the wrong magnetic order, or give one to a crystal that really has none."], "structure": {"cell": {"a": 14.979, "b": 4.136, "c": 7.902, "beta": 108.66}, "sites": [["Cs", "4i", 0.1403, 0, 0.5621], ["Li", "4i", 0.3191, 0, 0.0151], ["Np", "2a", 0, 0, 0], ["S", "4i", 0.1885, 0, 0.1453], ["S", "4i", 0.4817, 0, 0.2159]], "relaxed_in": "r²SCAN+rVV10", "starting_structure": "a calculated one from the Alexandria database"}, "values": {"refractive_index_at_long_wavelengths": 2.1, "electronic_permittivity": 4.41, "refractive_index_at_589_nm": 2.19, "refractive_index_at_589_nm_by_polarisation": {"along c": 2.11, "nearly perpendicular to the ac plane": 2.22, "nearly perpendicular to the bc plane": 2.24}, "birefringence_at_long_wavelengths": 0.099, "birefringence_at_589_nm": 0.127, "abbe_number": 15, "onset_of_direct_absorption_at_1_per_μm_eV": 2.84, "onset_above_band_gap_eV": 0.14, "onset_of_direct_absorption_at_10_per_μm_eV": 3.64, "direct_absorption_at_589_nm_per_μm": 0, "efficiency_of_an_ideal_solar_cell_0.5_μm_thick_by_direct_absorption_percent": 5.0}, "ground_state": {"method": "r²SCAN+rVV10", "program": "dft", "energy_above_hull_meV_per_atom": 0, "magnetic_order": "antiferromagnetic"}, "notes_on_the_results": {"notes": ["Every transition is moved up by 1.24 eV, which makes the least direct gap 2.77 eV, as in HSE06. The band gap in HSE06 is 2.70 eV, and without phonons nothing is absorbed between the two.", "The transition across r²SCAN+rVV10's least direct gap is forbidden or nearly so: its Kane energy 2|p|²/m is under 0.01 eV. No transition at that point up to 3.0 eV higher has a mean Kane energy of 1 eV.", "Some polarisation reaches 1 per μm at 2.81 eV, and at 3.57 eV all of them do, a spread of 0.76 eV. The first polarisation lies at 33° from a and the last along b, 58° apart. In between, the strongest absorption falls back to 1.2 per μm, at 3.27 eV.", "Up to 10 eV, the mean ε₂, smoothed by 0.1 eV, has peaks of 2.1 at 3.8 eV, 4.0 at 5.3 eV, 4.9 at 6.8 eV and 5.9 at 8.3 eV.", "Sunlight (AM1.5G) offers 4.0 mA/cm² above the band gap of 2.70 eV, of which a film 500 nm thick on a mirror, with no reflection at its front, absorbs 2.3 by direct transitions. With only the radiative loss of a perfect absorber with that gap, a film's efficiency would be 5.0%."]}, "run_times": {"this_property": ["HSE06 single point with band energies, 2 runs (18 atoms, 3×3×3 k-mesh, bands at 9 k-points, spin-polarised): 8.2 to 8.6 min each on 32 vCPUs (AMD EPYC).", "PBEsol+U single point, 2 runs (18 atoms, 8 k-points, spin-polarised): 8 to 35 s each on 4 vCPUs (AMD EPYC).", "PBEsol+U single point (18 atoms, 8 k-points, spin-polarised): 54 s on 16 vCPUs (AMD EPYC).", "PBEsol+U search for the lowest filling of the orbitals (18 atoms, 8 k-points, spin-polarised, light settings): 2.2 min on 4 vCPUs (AMD EPYC).", "r²SCAN+rVV10 single point with independent-particle optics, 2 runs (18 atoms, 100 k-points, spin-polarised): 5.0 min (1 k-point for the optics, 56 empty bands) and 39 min (108 empty bands, k·p interpolation between the k-points) on 16 vCPUs.", "Together these used 21 vCPU-hours."]}}